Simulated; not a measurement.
{"material": "amorphous SiO₂/largely crystalline HfO₂ with an oxide layer of 50% Al and 50% Eu", "family": "dipole layers between amorphous silica and largely crystalline hafnia", "design": {"dopant": "Eu", "codopant": "Al", "share": 50}, "added_cations_1e14_per_cm2": {"Al": 3.63, "Eu": 3.63}, "method": "Learned potentials made this structure. NEP89 quenched the two films, and PET-MAD relaxed them, and then, with every mass set to 25 u, melted the middle of the stack at 5000 K, held it at 3200 K for 4.5 ps, cooled it to 1400 K in 9 ps and then to 100 K, and relaxed it. r²SCAN in VASP at 420 eV (PAW, Γ point, dipole correction) then relaxed it for up to 12 steps, towards 0.12 eV/Å. Atoms tagged 0 stayed where the potentials put them, and those tagged 2 moved as one body. A threshold shift is the vacuum step of a blank, which is the same stack with a layer of HfO₂, less this stack's. The learned potential is poor for open 4f shells, so it melted Y in place of Eu, and only the DFT relaxation tells the two apart. There Eu is trivalent, with its 4f electrons held in the core, so their levels are left out of the gap. Our DFT code has no PAW file of Eu, Gd or Yb with 4f in the core, so VASP calculated these cells. The undoped ones are our DFT code's.", "check_against_measurements": "This method missed its check: for six elements, differences between mean shifts were 0.32 V off, where 0.25 was allowed and predicting no change gives 0.44. That supports a large change's direction, and not its size. The other quantities are unchecked. Measured with Al alone, in other stacks: +40 mV for each 10¹⁴/cm² (Suarez-Segovia et al., IEEE Electron Device Letters), and +0.12 V for 0.56 nm of its oxide (Zheng et al., IEEE Transactions on Electron Devices, 2022). No measured shift was compared for Eu.", "limits": "There is no silicon channel, gate metal or fixed charge, and the layer was put at the interface by hand. The potentials have no explicit long-range electrostatics. PET-MAD's energies favour large dipoles more than r²SCAN's do, so it probably exaggerates differences between layers. The slab's free faces can set its gap. The melt's height is fixed by an assumed volume for each oxide, which the added thickness mostly repeats.", "note": "This is one small glass. Its step scatters from glass to glass by 0.6 to 1.2 V, depending on the layer, so only the mean of many is a prediction. A state's shares are of its weight inside VASP's PAW spheres, and another division would give other shares.", "zero_of_the_shifts": "The blank only adds HfO₂ to HfO₂, which should shift nothing, yet its vacuum step lies 0.26 ± 0.05 V from that of the stack with no layer, for an unknown cause. So the zero of these shifts is unsure by about that much, and those from the blank were mostly more negative than the measured ones. This layer's mean shift is negative from the blank and positive from the stack with no layer, so the calculation doesn't show which way it moves a threshold.", "threshold_shift_of_all_cells_V": {"mean": -0.202, "standard_error": 0.072, "cells": 128, "mean_from_the_stack_with_no_layer": 0.062}, "r2SCAN": {"vacuum_step_hafnia_less_silica_eV": -2.225, "slab_gap_eV": 3.881, "highest_filled_state_shares": {"Si": 0.01, "O": 0.97, "Hf": 0.0, "Al": 0.0, "Eu": 0.02}, "lowest_empty_state_shares": {"Si": 0.0, "O": 0.14, "Hf": 0.86, "Al": 0.0, "Eu": 0.0}, "threshold_shift_V": 0.25, "largest_force_left_eV_per_angstrom": 0.131, "dopants": {"Al": {"effective_coordination_number": 4.17, "oxygen_bond_angstrom": 1.779, "share_of_its_oxygens_on_Si": 0.31, "share_of_its_oxygens_on_Hf": 0.69}, "Eu": {"effective_coordination_number": 5.24, "oxygen_bond_angstrom": 2.299, "share_of_its_oxygens_on_Si": 0.59, "share_of_its_oxygens_on_Hf": 0.53}}, "Si_O_Si_bridges": 40, "oxygens_on_one_Si": 17, "O_O_bonds": 0}, "structure_from_the_learned_potentials": {"cell_angstrom": [10.5, 10.5, 29.0], "elements": "Si Si O O O Si O Si Si O O Si O O Si O O O O O O Si O O Si Si Si Si O O O Si O O O O Si O Si O O O O O Si O O O Si O O Si O Si O O Si O O O Si O Si O O O O O Si O Si O O O O Hf O Hf O Hf O O Hf O Hf Hf O O Hf O O O Hf O Hf O Hf O O O Hf O Hf O Hf Hf O Hf O O O O O O O O O O O O Hf O O O O Hf Hf O O Hf O O O Hf Hf Hf O Hf O O Hf O O O O Al O Al O O O Al Eu O O Eu O Eu Eu O O Al O O", "tags": "01101100010001111011011010111101100111011111110010010011101000001100010021211111222212222112121221111122111221211121212122121212122221222111221111111111111111111111", "positions_angstrom": [[5.265, 9.789, 6.237], [7.612, 5.742, 9.273], [2.071, 9.665, 20.036], [4.364, 3.748, 6.642], [8.753, 5.391, 10.333], [3.753, 3.537, 13.666], [2.082, 4.79, 7.293], [4.171, 7.804, 8.251], [0.012, 1.104, 6.964], [3.175, 9.262, 11.934], [4.382, 6.175, 7.97], [0.307, 8.926, 5.973], [2.952, 1.602, 7.447], [7.679, 6.078, 15.29], [9.655, 8.017, 11.4], [8.134, 3.747, 13.051], [0.08, 3.828, 13.807], [5.263, 8.869, 7.615], [10.327, 3.777, 11.345], [10.322, 9.223, 12.225], [6.665, 4.502, 8.763], [4.056, 8.062, 11.35], [1.821, 2.919, 9.168], [0.81, 10.486, 6.076], [8.816, 7.355, 15.478], [8.231, 9.89, 6.21], [3.216, 8.313, 15.388], [6.74, 7.201, 11.642], [2.893, 4.28, 12.493], [8.284, 8.885, 15.161], [0.596, 0.721, 8.462], [5.685, 1.839, 12.044], [9.552, 1.578, 12.611], [3.448, 6.298, 5.601], [4.139, 8.991, 5.311], [8.153, 7.83, 12.059], [2.903, 0.324, 11.523], [5.273, 3.084, 13.129], [2.056, 1.378, 8.78], [3.53, 6.56, 11.656], [9.42, 8.26, 9.794], [5.442, 1.096, 15.877], [6.609, 6.765, 10.087], [4.22, 1.257, 11.739], [10.424, 5.058, 10.358], [1.72, 0.798, 12.451], [1.498, 8.148, 5.182], [10.365, 4.466, 8.769], [9.624, 3.161, 12.651], [6.758, 9.815, 5.551], [2.825, 8.132, 7.392], [5.649, 3.554, 9.629], [8.307, 6.558, 8.062], [2.994, 7.885, 5.785], [4.021, 8.189, 9.763], [2.694, 0.445, 9.916], [3.116, 5.088, 11.045], [8.932, 0.849, 6.601], [0.018, 6.588, 11.539], [9.318, 9.075, 5.283], [3.603, 5.219, 6.862], [0.397, 2.699, 6.854], [4.455, 2.186, 7.249], [5.073, 0.924, 6.412], [4.334, 4.367, 10.228], [1.686, 5.253, 10.354], [5.297, 2.321, 8.648], [10.45, 8.149, 7.391], [1.056, 3.74, 7.962], [5.563, 8.305, 11.924], [9.045, 8.014, 8.22], [8.076, 9.159, 7.643], [2.126, 5.672, 23.759], [4.386, 9.282, 14.88], [9.122, 5.672, 23.755], [9.438, 10.445, 16.294], [3.713, 4.908, 17.954], [4.118, 5.89, 19.699], [0.174, 0.536, 14.85], [7.506, 0.43, 19.538], [9.115, 2.863, 23.815], [2.121, 0.422, 23.765], [0.373, 1.714, 23.393], [0.377, 0.46, 21.809], [6.635, 4.567, 13.874], [9.128, 9.551, 22.295], [9.127, 0.423, 23.766], [0.372, 3.186, 22.006], [3.874, 6.962, 23.391], [7.989, 1.036, 15.623], [2.278, 2.311, 16.953], [5.624, 8.112, 23.818], [7.301, 5.928, 19.754], [5.619, 0.421, 23.751], [0.415, 5.702, 19.715], [7.382, 0.455, 21.808], [2.125, 4.299, 22.287], [9.113, 4.502, 20.195], [9.184, 6.986, 19.59], [2.257, 4.644, 20.226], [9.099, 3.178, 18.548], [5.664, 10.224, 20.066], [9.119, 4.297, 22.289], [7.36, 5.708, 21.809], [2.548, 3.22, 18.653], [3.81, 0.553, 19.698], [10.155, 1.386, 17.651], [5.617, 4.302, 22.291], [2.126, 2.864, 23.816], [8.049, 9.758, 17.952], [2.124, 8.114, 23.817], [3.543, 7.49, 16.84], [1.615, 4.9, 15.654], [4.271, 2.291, 19.027], [7.378, 8.432, 22.006], [9.156, 1.704, 19.981], [5.619, 5.67, 23.769], [2.812, 7.025, 14.507], [3.862, 0.453, 21.804], [9.135, 7.382, 17.067], [5.625, 9.543, 22.288], [5.616, 2.862, 23.816], [9.128, 9.632, 20.152], [3.875, 8.428, 21.998], [5.689, 7.065, 19.38], [3.869, 1.712, 23.385], [3.318, 5.57, 16.068], [3.871, 3.176, 21.99], [3.527, 10.161, 17.93], [7.373, 6.961, 23.393], [0.377, 8.432, 21.996], [0.378, 5.709, 21.804], [7.366, 3.182, 21.996], [0.266, 0.481, 19.599], [0.377, 6.966, 23.387], [2.126, 9.55, 22.289], [3.878, 5.705, 21.807], [2.164, 8.707, 18.082], [2.022, 9.246, 15.986], [1.966, 6.963, 19.114], [7.37, 1.716, 23.387], [9.129, 8.112, 23.818], [0.5, 4.126, 18.465], [5.62, 4.655, 20.202], [7.305, 1.989, 18.175], [0.149, 0.291, 12.989], [4.432, 4.714, 14.636], [7.911, 4.771, 16.461], [6.336, 2.743, 10.867], [6.694, 3.681, 15.789], [6.348, 5.978, 12.609], [9.158, 8.447, 18.555], [3.35, 0.747, 15.852], [10.061, 6.972, 14.576], [0.219, 9.356, 18.092], [0.591, 2.868, 15.666], [1.848, 1.695, 19.764], [0.985, 5.874, 13.566], [6.484, 10.121, 14.522], [7.637, 4.826, 18.158], [6.574, 0.776, 12.783], [6.778, 2.03, 16.459], [9.255, 3.691, 16.535], [2.941, 2.43, 14.427]]}, "structure_after_r2SCAN": {"cell_angstrom": [10.5, 10.5, 29.0], "elements": "Si Si O O O Si O Si Si O O Si O O Si O O O O O O Si O O Si Si Si Si O O O Si O O O O Si O Si O O O O O Si O O O Si O O Si O Si O O Si O O O Si O Si O O O O O Si O Si O O O O Hf O Hf O Hf O O Hf O Hf Hf O O Hf O O O Hf O Hf O Hf O O O Hf O Hf O Hf Hf O Hf O O O O O O O O O O O O Hf O O O O Hf Hf O O Hf O O O Hf Hf Hf O Hf O O Hf O O O O Al O Al O O O Al Eu O O Eu O Eu Eu O O Al O O", "tags": "01101100010001111011011010111101100111011111110010010011101000001100010021211111222212222112121221111122111221211121212122121212122221222111221111111111111111111111", "positions_angstrom": [[5.265, 9.789, 6.237], [7.618, 5.725, 9.271], [2.465, 9.3, 20.087], [4.364, 3.748, 6.642], [8.721, 5.306, 10.338], [3.979, 3.313, 13.703], [2.082, 4.79, 7.293], [4.171, 7.804, 8.251], [0.012, 1.104, 6.964], [3.234, 9.205, 11.922], [4.382, 6.175, 7.97], [0.307, 8.926, 5.973], [2.952, 1.602, 7.447], [7.963, 5.793, 15.372], [9.665, 7.918, 11.386], [8.247, 3.58, 13.109], [0.254, 3.717, 13.712], [5.263, 8.869, 7.615], [10.212, 3.569, 11.252], [10.406, 9.076, 12.215], [6.665, 4.502, 8.763], [4.092, 7.966, 11.376], [1.825, 2.918, 9.166], [0.81, 10.486, 6.076], [9.085, 7.083, 15.522], [8.231, 9.89, 6.21], [3.512, 8.01, 15.451], [6.779, 7.068, 11.721], [3.146, 4.125, 12.565], [8.514, 8.595, 15.236], [0.596, 0.721, 8.462], [5.835, 1.698, 11.996], [9.694, 1.422, 12.8], [3.448, 6.298, 5.601], [4.139, 8.991, 5.311], [8.176, 7.777, 12.1], [2.988, 0.27, 11.491], [5.491, 2.884, 13.163], [2.056, 1.378, 8.78], [3.5, 6.479, 11.692], [9.39, 8.23, 9.804], [5.763, 0.819, 15.812], [6.62, 6.696, 10.153], [4.336, 1.156, 11.73], [10.38, 4.946, 10.395], [1.79, 0.731, 12.408], [1.498, 8.148, 5.182], [10.365, 4.466, 8.769], [9.717, 3.004, 12.661], [6.758, 9.815, 5.551], [2.825, 8.132, 7.392], [5.701, 3.52, 9.632], [8.307, 6.558, 8.062], [2.994, 7.885, 5.785], [4.087, 8.111, 9.789], [2.74, 0.448, 9.897], [3.189, 4.956, 11.113], [8.932, 0.849, 6.601], [-0.006, 6.469, 11.469], [9.318, 9.075, 5.283], [3.603, 5.219, 6.862], [0.397, 2.699, 6.854], [4.455, 2.186, 7.249], [5.073, 0.924, 6.412], [4.394, 4.328, 10.235], [1.681, 5.037, 10.61], [5.297, 2.321, 8.648], [10.45, 8.149, 7.391], [1.056, 3.74, 7.962], [5.579, 8.143, 12.023], [9.045, 8.014, 8.22], [8.076, 9.159, 7.643], [2.502, 5.311, 23.77], [4.673, 8.963, 14.901], [9.498, 5.311, 23.766], [9.706, 10.107, 16.333], [3.98, 4.565, 17.964], [4.517, 5.452, 19.713], [0.427, 0.154, 14.853], [7.858, 0.087, 19.553], [9.491, 2.501, 23.826], [2.497, 0.06, 23.776], [0.749, 1.352, 23.404], [0.753, 0.099, 21.82], [6.791, 4.395, 13.971], [9.505, 9.19, 22.306], [9.503, 0.062, 23.778], [0.748, 2.825, 22.018], [4.25, 6.6, 23.402], [8.308, 0.724, 15.647], [2.514, 2.043, 16.948], [6.0, 7.75, 23.829], [7.689, 5.561, 19.77], [5.996, 0.06, 23.762], [0.757, 5.336, 19.738], [7.758, 0.093, 21.82], [2.501, 3.938, 22.299], [9.442, 4.137, 20.222], [9.521, 6.631, 19.608], [2.614, 4.282, 20.246], [9.438, 2.812, 18.548], [6.024, 9.889, 20.095], [9.495, 3.936, 22.3], [7.736, 5.347, 21.82], [2.852, 2.864, 18.654], [4.162, 0.211, 19.711], [10.459, 1.022, 17.69], [5.993, 3.94, 22.303], [2.502, 2.503, 23.827], [8.398, 9.412, 18.009], [2.5, 7.753, 23.828], [3.845, 7.178, 16.895], [1.822, 4.631, 15.64], [4.582, 1.937, 18.981], [7.754, 8.071, 22.017], [9.498, 1.355, 20.003], [5.995, 5.308, 23.781], [3.069, 6.741, 14.569], [4.238, 0.091, 21.815], [9.515, 7.114, 17.085], [6.001, 9.182, 22.299], [5.993, 2.501, 23.827], [9.493, 9.283, 20.19], [4.251, 8.067, 22.009], [6.053, 6.645, 19.38], [4.245, 1.351, 23.396], [3.499, 5.284, 16.115], [4.247, 2.815, 22.002], [3.881, 9.816, 17.971], [7.749, 6.6, 23.404], [0.753, 8.071, 22.007], [0.754, 5.348, 21.815], [7.743, 2.821, 22.008], [0.605, 0.144, 19.621], [0.753, 6.604, 23.398], [2.502, 9.189, 22.301], [4.254, 5.344, 21.818], [2.5, 8.371, 18.142], [2.317, 8.934, 16.071], [2.206, 6.608, 19.092], [7.746, 1.354, 23.398], [9.505, 7.75, 23.83], [0.816, 3.767, 18.515], [6.002, 4.257, 20.22], [7.628, 1.632, 18.187], [0.29, 0.092, 13.014], [4.656, 4.438, 14.736], [8.231, 4.43, 16.471], [6.405, 2.682, 10.837], [6.985, 3.381, 15.811], [6.49, 5.844, 12.731], [9.536, 8.116, 18.601], [3.647, 0.46, 15.89], [10.282, 6.767, 14.539], [0.58, 9.035, 18.17], [0.854, 2.532, 15.5], [2.203, 1.322, 19.77], [1.235, 5.729, 13.438], [6.76, 9.834, 14.372], [8.005, 4.475, 18.176], [6.757, 0.591, 12.626], [7.093, 1.719, 16.463], [9.549, 3.32, 16.544], [3.158, 2.176, 14.411]]}, "run_times": ["melt and quench of 2 cells with the learned potential PET-MAD, 64 runs (164 atoms): 2,429 to 6,359 s each on 4 vCPUs (AMD EPYC, Intel Xeon).", "r²SCAN relaxation in VASP, 128 runs (164 atoms): 1,006 to 4,947 s each on 16 vCPUs (AMD EPYC, Intel Xeon).", "HSE06 single point in VASP, 4 runs (164 atoms): 1,212 to 1,855 s each on 16 vCPUs (AMD EPYC)."]}